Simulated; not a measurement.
{"formula": "Li2NbO3", "space_group": "Immm", "property": "phonon spectrum", "method": {"name": "harmonic phonons by finite displacements in r²SCAN", "program": "Our DFT code for the forces and phonopy 4.13 for the interpolation, with our own scripts for the force constants and sums", "known_error": "In our tests of r²SCAN, 11 of 136 crystals with a measured structure had an imaginary mode, and in 7 crystals whose lowest mode was at 20i to 73i cm⁻¹, VASP's lay within 9 cm⁻¹ of it."}, "notes": ["The electrons are smeared by 0.15 eV, which weakens any anomaly that comes from the Fermi surface.", "The zone's boundary is listed only where a wave doubles the cell.", "In a metal an imaginary mode can depend on the functional: in our test on a compound without moments, one of about 70i cm⁻¹ in r²SCAN was a real 75 in PBEsol.", "The k-points can move a metal's low modes far: in our tests a denser mesh raised one by half in one metal, and made a large imaginary one real in another.", "A negative frequency is an imaginary one.", "Wavevectors q are in the reciprocal axes of the conventional cell."], "caution": "Some of these results are doubtful; see the notes after them.", "values": {"has_imaginary_modes": true, "most_imaginary_frequency_cm-1": -292, "most_imaginary_at": "q = (1/3, 0, 1)", "highest_frequency_cm-1": 702, "optical_frequencies_at_gamma_cm-1": [204, 236, 264, 300, 309, 378, 410, 415, 419, 425, 448, 488, 513, 563, 603], "frequencies_at_zone_boundary_cm-1": {"q = (1/2, 0, 1/2)": [9, 129, 177, 250, 302, 315, 317, 321, 398, 408, 437, 441, 442, 467, 470, 489, 542, 565], "q = (0, 0, 1)": [97, 99, 149, 217, 284, 284, 318, 326, 334, 379, 381, 410, 426, 426, 446, 483, 532, 702], "q = (0, 1/2, 1/2)": [121, 144, 169, 248, 255, 276, 298, 329, 341, 407, 425, 445, 452, 457, 490, 581, 663, 695], "q = (1/2, 1/2, 0)": [132, 188, 247, 254, 273, 337, 349, 353, 374, 392, 430, 459, 460, 466, 478, 538, 575, 702]}, "dispersion_cm-1": {"(ζ, 0, 0)": {"ζ = 0": [0, 0, 0, 204, 236, 264, 300, 309, 378, 410, 415, 419, 425, 448, 488, 513, 563, 603], "ζ = 1/4*": [80, 105, 117, 231, 257, 280, 339, 339, 377, 390, 412, 423, 427, 452, 471, 496, 521, 599], "ζ = 1/2": [38, 129, 177, 250, 300, 315, 317, 321, 402, 406, 435, 441, 442, 460, 478, 488, 540, 566], "ζ = 2/3": [-292, 118, 163, 247, 285, 295, 321, 331, 373, 380, 413, 429, 434, 461, 463, 495, 499, 603], "ζ = 3/4*": [41, 110, 152, 245, 280, 294, 325, 334, 365, 366, 397, 424, 427, 445, 469, 480, 506, 636], "ζ = 1": [97, 99, 149, 217, 284, 284, 318, 326, 334, 379, 381, 410, 426, 426, 446, 483, 532, 702]}, "(0, ζ, 0)": {"ζ = 0": [0, 0, 0, 204, 236, 264, 300, 309, 378, 410, 415, 419, 425, 448, 488, 513, 563, 603], "ζ = 1/4*": [82, 92, 188, 217, 243, 275, 294, 301, 378, 410, 413, 439, 443, 447, 483, 590, 608, 610], "ζ = 1/2": [121, 133, 189, 237, 255, 276, 298, 330, 340, 407, 420, 450, 457, 463, 480, 582, 662, 695], "ζ = 3/4*": [110, 115, 197, 240, 271, 273, 318, 318, 354, 396, 405, 418, 432, 447, 466, 518, 615, 691], "ζ = 1": [97, 99, 149, 217, 284, 284, 318, 326, 334, 379, 381, 410, 426, 426, 446, 483, 532, 702]}, "(0, 0, ζ)": {"ζ = 0": [0, 0, 0, 204, 236, 264, 300, 309, 378, 410, 415, 419, 425, 448, 488, 513, 563, 603], "ζ = 1/4*": [34, 42, 54, 210, 234, 272, 296, 313, 376, 398, 414, 423, 425, 442, 487, 517, 531, 633], "ζ = 1/2": [65, 75, 101, 228, 229, 290, 294, 320, 373, 373, 413, 425, 425, 425, 484, 489, 524, 669], "ζ = 3/4*": [89, 93, 136, 221, 259, 285, 320, 324, 342, 373, 400, 411, 426, 426, 459, 483, 530, 693], "ζ = 1": [97, 99, 149, 217, 284, 284, 318, 326, 334, 379, 381, 410, 426, 426, 446, 483, 532, 702]}}, "density_of_states": {"bin_width_cm-1": 40, "percent_of_modes": [0, 2, 4, 4, 4, 5, 8, 7, 11, 9, 15, 13, 3, 4, 5, 3, 2, 1], "percent_imaginary": 0.2}, "mean_frequency_cm-1": null, "zero_point_energy_meV_per_atom": null, "vibrational_entropy_J_per_K_mol_atoms": null, "isochoric_heat_capacity_J_per_K_mol_atoms": null}, "structure": {"cell": {"a": 2.883, "b": 4.006, "c": 9.5}, "sites": [["Li", "4i", 0, 0, 0.3106], ["Nb", "2a", 0, 0, 0], ["O", "2d", 0.5, 0, 0.5], ["O", "4j", 0.5, 0, 0.1604]], "relaxed_in": "r²SCAN", "starting_structure": "a calculated one from the Alexandria database"}, "ground_state": {"method": "r²SCAN", "program": "our DFT code", "energy_above_hull_meV_per_atom": 82, "magnetic_order": "none"}, "notes_on_the_results": {"notes": ["The force constants are from frozen waves at 12 distinct wavevectors, on a superlattice that is at least 8 Å across. The softest waves were calculated again with more k-points. One more wave was calculated, where the interpolation was imaginary.", "There are imaginary modes at 1 of the 13 wavevectors that were calculated. The lowest calculated mode is 292i cm⁻¹ at q = (1/3, 0, 1). It has 76% of its kinetic energy on Nb and 24% on O. So the crystal, as calculated, would distort at 0 K.", "The sums over the modes don't count as values, since they need every mode to be real. With every imaginary mode, which is 0.2% of all, taken as a real one of the same size, the sums over the zone give a mean frequency of 368 cm⁻¹, a zero-point energy of 68.4 meV per atom, and at 298 K an entropy of 16.8 and a heat capacity of 19.0 J/(K·mol of atoms).", "It's calculated as a metal, without LO–TO splitting, so if the real crystal has a gap, the top of each band of modes may be too low.", "The dispersion's lines are in the reciprocal axes of the conventional cell, and run from Γ up to the wave that doubles the primitive cell. A point with * is interpolated, which is least sure for the lowest branches, and can make a real mode imaginary. On a superlattice under 10 Å across, a low mode with * can be off by half or more, as one was in our test of HfVGe. Here the interpolation may well make the lowest modes too soft."]}, "run_times": {"this_property": ["Our DFT code, r²SCAN single point (6 atoms, 1,920 k-points): 12 s on 4 vCPUs (AMD EPYC).", "Our DFT code, r²SCAN single point, 80 runs: from 11 s (6 atoms, 1,920 k-points) to 75 s (24 atoms, 480 k-points) on 16 vCPUs (AMD EPYC), summing to 47 min.", "phonopy, phonon spectrum and thermal properties from given force constants (6 atoms): 3 s on 4 vCPUs (AMD EPYC).", "phonopy, phonon density of states from given force constants (6 atoms): 2 s on 4 vCPUs (AMD EPYC).", "phonopy, phonon dispersion from given force constants (6 atoms): 2 s on 4 vCPUs (AMD EPYC).", "Together these used 13 vCPU-hours."]}}